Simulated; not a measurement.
{"formula": "Sc4RhTe", "space_group": "Pnma", "property": "Bader charges", "method": {"name": "r²SCAN, with Bader's analysis of the density", "program": "our DFT code", "known_error": "In our tests on over 100 crystals, our DFT code's and VASP's mean charges of an element differed by 0.01 e in the median, and by about 0.3 e at most, in perchlorates, where our DFT code's match a calculation with all the electrons."}, "notes": ["Sites are numbered by element in the order of the structure's list, and are given only where an element's atoms differ by 0.05 e or more.", "A Bader charge is not an oxidation state: in a salt it's usually smaller, and in an alloy it also counts how the atoms share the space.", "Our own script averages the atoms' charges, and gives any maximum of the density on a bond between two like atoms of a non-metal or metalloid to those atoms.", "Electrons between the atoms, as in an electride, count as an atom's unless the density has a maximum there.", "The values leave out spin–orbit coupling."], "values": {"mean_charges_e": {"Sc": 1.24, "Rh": -3.12, "Te": -1.85}, "charges_of_unlike_sites_e": {"Sc1": 1.23, "Sc2": 1.08, "Sc3": 1.43, "Sc4": 1.22}, "mean_basin_volumes_Å3": {"Sc": 14.1, "Rh": 35.8, "Te": 37.3}}, "structure": {"cell": {"a": 7.586, "b": 3.793, "c": 18.004}, "sites": [["Sc", "4c", 0.0013, 0.25, 0.0671], ["Sc", "4c", 0.3566, 0.25, 0.1476], ["Sc", "4c", 0.3601, 0.25, 0.9503], ["Sc", "4c", 0.4566, 0.25, 0.7114], ["Rh", "4c", 0.2405, 0.25, 0.551], ["Te", "4c", 0.2388, 0.25, 0.31]], "relaxed_in": "r²SCAN", "starting_structure": "a calculated one from the Alexandria database"}, "ground_state": {"method": "r²SCAN", "program": "our DFT code", "energy_above_hull_meV_per_atom": 0, "magnetic_order": "none"}, "run_times": {"this_property": ["Our DFT code, r²SCAN single point with Bader charges (24 atoms, 180 k-points): 38 s on 16 vCPUs (AMD EPYC)."]}}